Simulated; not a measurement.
{"formula": "C4H3BrN2O", "space_group": "P2_1/c", "property": "refractive index and optical absorption", "method": {"name": "r²SCAN+rVV10 by independent particles, moved to HSE06's gap, without excitons, local fields, phonons or spin–orbit coupling", "program": "dft", "known_error": "In our tests on three crystals of molecules or rare-gas atoms the refractive index was 6 to 9% too high, partly because their relaxed cells are denser than the measured ones."}, "notes": ["Local fields, which are strong in a molecule or a molecular ion, would lower the index most along its bonds, and can halve the birefringence, though they hardly changed a carbonate's.", "The onsets rest on HSE06's gap, which is too narrow in such crystals, and leave out excitons, which lower a real edge and so take back much of that error, or reverse it. In our two tests, that gap lay 0.3 and 0.4 eV above the measured edge of absorption.", "The remaining notes are on the crystal's structure and ground state.", "In a crystal of molecules, the gap in r²SCAN+rVV10 was typically 35 to 45% narrower than by G₀W₀ in our tests."], "structure": {"cell": {"a": 3.837, "b": 17.168, "c": 7.757, "beta": 105.06}, "sites": [["C", "4e", 0.0448, 0.0897, 0.2446], ["C", "4e", 0.1701, 0.2489, 0.2668], ["C", "4e", 0.1582, 0.6385, 0.3829], ["C", "4e", 0.3129, 0.1238, 0.3817], ["H", "4e", 0.2736, 0.7524, 0.4592], ["H", "4e", 0.3747, 0.6199, 0.4955], ["H", "4e", 0.4802, 0.088, 0.4869], ["O", "4e", 0.2144, 0.1801, 0.7737], ["N", "4e", 0.0965, 0.7152, 0.369], ["N", "4e", 0.3776, 0.1992, 0.3906], ["Br", "4e", 0.0451, 0.0182, 0.7603]], "relaxed_in": "r²SCAN+rVV10", "starting_structure": "a measured one from the Crystallography Open Database"}, "values": {"refractive_index_at_long_wavelengths": 1.86, "electronic_permittivity": 3.45, "refractive_index_at_589_nm": 1.92, "refractive_index_at_589_nm_by_polarisation": {"at 36° from a": 1.58, "at 51° from c": 1.96, "along b": 2.17}, "birefringence_at_long_wavelengths": 0.532, "birefringence_at_589_nm": 0.585, "abbe_number": 17, "onset_of_direct_absorption_at_1_per_μm_eV": 3.43, "onset_above_band_gap_eV": 0.05, "onset_of_direct_absorption_at_10_per_μm_eV": 3.51, "direct_absorption_at_589_nm_per_μm": 0, "efficiency_of_an_ideal_solar_cell_0.5_μm_thick_by_direct_absorption_percent": 1.6}, "ground_state": {"method": "r²SCAN+rVV10", "program": "dft", "energy_above_hull_meV_per_atom": 261, "magnetic_order": "none"}, "notes_on_the_results": {"notes": ["Every transition is moved up by 0.83 eV, which makes the least direct gap 3.39 eV, as in HSE06. That is also its band gap.", "The transition across r²SCAN+rVV10's least direct gap, at Γ, is weak: its Kane energy 2|p|²/m is 0.01 eV, as a mean over polarisations. The first transition at that point whose mean Kane energy is 1 eV or more lies 1.74 eV higher.", "Some polarisation reaches 1 per μm at 3.42 eV, and at 3.53 eV all of them do, a spread of 0.11 eV. The first polarisation lies at 50° from c and the last at 37° from c, 87° apart.", "Up to 10 eV, the mean ε₂, smoothed by 0.1 eV, has 5 peaks, of which the lowest in energy and the most prominent are 1.5 at 3.7 eV, 3.4 at 5.4 eV, 2.7 at 7.0 eV and 2.1 at 8.4 eV.", "The remaining notes are on the crystal's structure and ground state.", "Its volume ends 6% smaller than in the measured structure from which it began. The calculation leaves out thermal and zero-point expansion."]}, "run_times": {"this_property": ["HSE06 single point with band energies (44 atoms, 20 k-points, bands at 6 k-points): 57 s on 32 vCPUs (Intel Xeon).", "r²SCAN+rVV10 single point with independent-particle optics (44 atoms, 36 k-points, 18-point k-mesh for the optics, 198 bands, k·p interpolation between the k-points): 35 s on 16 vCPUs (Intel Xeon).", "r²SCAN+rVV10 single point with independent-particle optics (44 atoms, 36 k-points, 1 k-point for the optics, 64 empty bands): 27 s on 16 vCPUs (Intel Xeon).", "Together these used 47 vCPU-minutes."]}}